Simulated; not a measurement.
{"formula": "Ag2SO3", "space_group": "P2_1/c", "property": "Seebeck coefficient against doping and temperature", "of": {"carriers": "holes"}, "method": {"name": "Boltzmann equation at a constant relaxation time, on r²SCAN's bands with spin–orbit coupling", "program": "The DFT code and BoltzTraP2 26.3.1", "known_error": "In our only tests with gaps over 1 eV in r²SCAN, on three oxides and TiCoSb, whose gaps reach 2.2 eV, it fell short of all 14 measured coefficients, typically by a third. Our checks add no k-points between the lines that a note describes, so a value can occasionally be off by several times what they show, above all where many bands cross near an edge, as in a supercell."}, "notes": ["Each mass is that of one parabolic band with as many holes and the same conductivity or Seebeck coefficient.", "The values without an axis are for grains of all orientations side by side. In so low a symmetry the axes are the conductivity's principal ones, which are found anew at each doping and temperature.", "While one sign of carrier conducts, the coefficient depends on how the relaxation time changes with energy, and not on its length. The second set of values has scattering in proportion to the density of states, which in doped crystals missed measurements by more, nearly always falling short, and sometimes had the wrong sign.", "Doping only moves the Fermi level in the static crystal's bands, which is crude at 10²¹ per cm³. Phonon drag and polarons are left out, and whether the crystal can be so doped or so heated isn't calculated.", "The remaining notes are on the crystal's structure and ground state.", "r²SCAN puts Cu's and Ag's filled d levels too high, so such a compound's gap is typically 0.8 to 1.5 eV too narrow, and can close."], "caution": "Some of these results are doubtful; see the notes after them.", "values": {"net_doping_per_cm3": [1e+18, 1e+19, 1e+20, 1e+21], "seebeck_coefficient_microvolt_per_K": {"300 K": [631, 433, 240, 77], "600 K": [716, 518, 321, 140], "900 K": [764, 566, 369, 178]}, "seebeck_coefficient_with_scattering_by_density_of_states_microvolt_per_K": {"300 K": [585, 388, 198, 40], "600 K": [666, 467, 271, 86], "900 K": [712, 514, 316, 126]}, "seebeck_coefficient_by_axis_microvolt_per_K": {"best conducting": {"300 K": [626, 428, 234, 63], "600 K": [698, 500, 303, 116], "900 K": [743, 544, 347, 204]}, "second": {"300 K": [642, 444, 251, 94], "600 K": [741, 542, 346, 167], "900 K": [791, 593, 395, 156]}, "third": {"300 K": [627, 429, 237, 86], "600 K": [718, 520, 323, 139], "900 K": [761, 562, 364, 171]}}, "conductivity_over_relaxation_time_1e18_per_ohm_m_s": {"300 K": [0.015, 0.15, 1.5, 12], "600 K": [0.012, 0.12, 1.2, 11], "900 K": [0.01, 0.1, 1.0, 9.0]}, "conductivity_over_relaxation_time_by_axis_1e18_per_ohm_m_s": {"best conducting": {"300 K": [0.023, 0.23, 2.3, 18], "600 K": [0.018, 0.18, 1.7, 14], "900 K": [0.013, 0.13, 1.3, 11]}, "second": {"300 K": [0.013, 0.13, 1.3, 13], "600 K": [0.013, 0.13, 1.3, 12], "900 K": [0.012, 0.12, 1.2, 11]}, "third": {"300 K": [0.0082, 0.081, 0.79, 6.8], "600 K": [0.0068, 0.068, 0.67, 6.0], "900 K": [0.0056, 0.056, 0.55, 4.9]}}, "fermi_level_below_the_valence_band_top_eV": {"300 K": [-0.13, -0.07, 0.0, 0.11], "600 K": [-0.31, -0.19, -0.07, 0.08], "900 K": [-0.52, -0.34, -0.16, 0.04]}, "conductivity_mass_in_electron_masses": {"300 K": [1.9, 1.9, 1.9, 2.3], "600 K": [2.3, 2.3, 2.3, 2.6], "900 K": [2.8, 2.8, 2.8, 3.1]}, "seebeck_mass_in_electron_masses": {"300 K": [2.9, 2.9, 2.9, 2.7], "600 K": [2.8, 2.8, 2.8, 2.8], "900 K": [2.7, 2.7, 2.7, 2.6]}, "highest_power_factor_over_relaxation_time_1e10_W_per_m_K2_s": {"300 K": 10, "600 K": 21, "900 K": 29}, "doping_at_that_power_factor_per_cm3": {"300 K": 3e+20, "600 K": 7e+20, "900 K": 1e+21}, "seebeck_coefficient_at_that_power_factor_microvolt_per_K": {"300 K": 156, "600 K": 164, "900 K": 178}, "gap_of_these_bands_eV": 2.52}, "structure": {"cell": {"a": 4.603, "b": 8.01, "c": 10.276, "beta": 111.88}, "sites": [["Ag", "4e", 0.069, 0.0217, 0.2027], ["Ag", "4e", 0.3652, 0.1129, 0.5641], ["S", "4e", 0.313, 0.7076, 0.6201], ["O", "4e", 0.1644, 0.6238, 0.1281], ["O", "4e", 0.3086, 0.6944, 0.4721], ["O", "4e", 0.3462, 0.2196, 0.784]], "relaxed_in": "r²SCAN", "starting_structure": "a measured one from the Crystallography Open Database"}, "ground_state": {"method": "r²SCAN", "program": "dft", "energy_above_hull_meV_per_atom": 97, "magnetic_order": "none"}, "notes_on_the_results": {"notes": ["The bands have a gap of 2.52 eV, against a gap of 2.54 eV without spin–orbit coupling.", "Within 0.3 eV of their top, the valence bands have maxima at a point near k = (0.2, 0, −0.18) (2 valleys) and at Γ (one valley, 0.19 eV lower). Here k is in the reciprocal axes of the conventional cell. Valleys with a barrier of under 15 meV between them count as one. Where two bands cross, the interpolation can make the crossing look like a valley.", "The sums count the calculated bands' states within 1.2 eV of the band edges, with BoltzTraP2's limit on the Fermi function's argument (fd._FD_XMAX) set to 60. For the second set, our script finds the mean squared velocity at each energy in bins of 0.005 meV, on up to eight randomly shifted k-meshes.", "BoltzTraP2 interpolated the bands from 608 k-points that symmetry leaves distinct, and misses further points near the edges by about 1 meV. The crystal's lattice planes lie up to 9.5 Å apart, so each k-point near a band edge was put on a line of 12 across the zone, at right angles to those planes. As a check, the sums were repeated with lines of half as many, and with a Fourier series that is smoother from one line to the next, each time with other random shifts. That changes the given tables of Seebeck coefficients and conductivities by 1% or less, with a coefficient's size taken as at least 86 μV/K and at most 500.", "The highest power factor is sought among the dopings of 10¹⁷ to 10²¹ per cm³ that give the coefficient the carriers' own sign, and leave the Fermi level within 0.5 eV of the gap. At 900 K it is still rising at one of those limits."]}, "run_times": {"this_property": ["r²SCAN+SOC single point with band energies, 4 runs (24 atoms, 36 k-points): from 36 s (bands at 51 k-points) to 72 s (bands at 95 k-points) on 16 vCPUs (AMD EPYC), summing to 3.6 min.", "r²SCAN+SOC single point with band energies, 3 runs (24 atoms, 36 k-points, bands at 121 k-points): 2.8 to 3.4 min each on 16 vCPUs (Intel Xeon), summing to 9.1 min.", "BoltzTraP2, band interpolation and Boltzmann transport, 3 runs (24 atoms, 13 bands): from 18 s (353 irreducible k-points) to 19 s (608 irreducible k-points) on 4 vCPUs (AMD EPYC), summing to 55 s.", "BoltzTraP2, band interpolation and search for valleys (24 atoms, 13 bands, 251 irreducible k-points): 3 s on 4 vCPUs (AMD EPYC).", "Together these used 3.4 vCPU-hours."]}}